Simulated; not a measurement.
{"formula": "CsTaSe3", "space_group": "P6_3mc", "property": "relaxed structure and formation energy", "method": {"name": "r²SCAN+rVV10", "program": "dft"}, "notes": ["A learned potential took the relaxation's first steps, and DFT finished it. No distortion of lower symmetry was looked for, except any that an order of spins or orbitals brings, so the crystal may be unstable against one.", "The values with spin–orbit coupling rest on a further run, with no atom moved. All the others leave it out.", "The hull is built from a list of measured and predicted phases of these elements, in the same method. Most of those were relaxed by a learned potential and then loosely by DFT, which in a few left the potential's cell as it was.", "In our tests the cohesive energies of 22 transition metals missed by 0.4 eV per atom on average, and a compound carries its elements' errors in proportion.", "The formation energy is relative to bcc Cs, bcc Ta and trigonal Se.", "The relaxed crystal is itself among the listed phases, one from the Materials Project."], "caution": "Some of these results are doubtful; see the notes after them.", "values": {"formation_energy_eV_per_atom": -1.173, "energy_above_hull_meV_per_atom": 5, "cohesive_energy_eV_per_atom": 4.62, "band_gap_eV": 0.11, "gap_is_direct": false, "least_direct_gap_eV": 0.14, "density_g_per_cm3": 6.07, "volume_Å3_per_atom": 30.14, "magnetic_order": "none", "formation_energy_with_spin_orbit_eV_per_atom": -1.175, "band_gap_with_spin_orbit_eV": 0.14, "least_direct_gap_with_spin_orbit_eV": 0.19, "dimensions_of_bonding": 3, "is_polar": true, "nearest_neighbours_Å": {"Ta–Se": 2.45, "Cs–Se": 3.77}, "neighbours": {"Cs": "12 Se (6 at 3.77, 3 at 3.79 and 3 at 3.82 Å) [CsSe₁₂ anticuboctahedron]", "Ta": "6 Se (3 at 2.45 and 3 at 2.75 Å) and 2 Ta at 3.06 Å [TaSe₆ octahedron, uneven bonds, angles 82 to 95°]", "Se": "2 Ta at 2.45 and 2.75 Å (72° apart) and 4 Cs (2 at 3.77, 1 at 3.79 and 1 at 3.82 Å)"}, "lowest_mixture_of_other_formulas": [{"formula": "Cs3TaSe4", "space_group": "Pnma", "share_of_atoms": 0.533, "formation_energy_eV_per_atom": -1.406, "structure_is_from": "Alexandria"}, {"formula": "TaSe3", "space_group": "P2_1/m", "share_of_atoms": 0.267, "formation_energy_eV_per_atom": -0.762, "structure_is_from": "the Materials Project"}, {"formula": "TaSe2", "space_group": "P6_3/mmc", "share_of_atoms": 0.2, "formation_energy_eV_per_atom": -0.938, "structure_is_from": "the Materials Project"}], "energy_above_that_mixture_meV_per_atom": -32}, "structure": {"cell": {"a": 7.535, "c": 6.129}, "sites": [["Cs", "2b", "1/3", "2/3", 0], ["Ta", "2a", 0, 0, 0.2054], ["Se", "6c", 0.1605, 0.8395, 0.4973]], "relaxed_in": "r²SCAN+rVV10", "before_relaxation": {"source": "a calculated one from the Materials Project", "space_group": "P6_3mc", "cell": {"a": 7.684, "c": 6.185}, "sites": [["Cs", "2b", "1/3", "2/3", 0], ["Ta", "2a", 0, 0, 0.2029], ["Se", "6c", 0.1573, 0.8427, 0.4971]]}}, "notes_on_the_results": {"notes": ["With a gap as narrow as this crystal's, r²SCAN+rVV10 can put the wrong valley lowest, as it does in Ge.", "Through its 6 Se, Ta shares faces with 2 Ta. That count leaves out Cs.", "The crystal lies 5 meV per atom above another structure of this formula, one from the Materials Project in space group Pnma. That structure has a formation energy of −1.178 eV per atom and 30.3 Å³ per atom, and is listed with 20 atoms in its primitive cell. On its own mesh of k-points, that structure's gap is 0.2 eV in r²SCAN+rVV10 (a full calculation, which looks between those k-points, may find it up to 1 eV narrower, or closed).", "No moments survive from a start with parallel spins.", "The band gap is indirect, from Γ to a point near k = (0, 0, 0.15). At their nearest, the two edges' k-points lie 0.15 Å⁻¹ apart. The least direct gap lies at Γ. Here k is in the reciprocal axes of the conventional cell.", "Spin–orbit coupling changes the gap by at most a third, and on average narrows the direct gaps by under a third of the least one, so the bands are taken not to be inverted by it.", "In r²SCAN+rVV10, a gap as narrow as this crystal's is often half the real one, or less."], "on_the_method": {"known_error": "On compounds with a large volume per atom in our tests, it missed measured formation enthalpies by 0.06 eV per atom and volumes by 1.7% on average. Its competing phases and elements may have used any of our builds. Put on one zero, their energies agreed within 0.13 meV per atom in nine of ten, but about one magnetic run in fifty ended in another state."}}, "run_times": {"relaxation_and_ground_state": ["The learned potential PET-MAD, first guess at the structure, which DFT may not use (10 atoms): 15 s on 4 vCPUs (AMD EPYC).", "r²SCAN+rVV10 single point, 6 runs (10 atoms): from 12 s (4×4×4 k-mesh, light settings) to 25 s (36 k-points, spin-polarised) on 4 vCPUs (Intel Xeon), summing to 2.0 min.", "r²SCAN+rVV10 relaxation (10 atoms, 80 k-points, 6 steps): 34 s on 4 vCPUs (Intel Xeon).", "r²SCAN+rVV10 single point with band energies (10 atoms, 80 k-points, bands at 65 k-points): 7 s on 16 vCPUs (AMD EPYC).", "r²SCAN+rVV10 single point with band energies (10 atoms, 80 k-points, bands at 9 k-points): 19 s on 4 vCPUs (Intel Xeon).", "r²SCAN+rVV10+SOC single point with band energies, 2 runs (10 atoms, 4×4×4 k-mesh): 25 s (bands at 11 k-points) and 35 s (with a search for the band edges over many further k-points) on 16 vCPUs (Intel Xeon).", "Together these used 30 vCPU-minutes."]}}